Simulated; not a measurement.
{"formula": "Cs3La3ZrSe8", "space_group": "R-3m", "property": "refractive index and optical absorption", "method": {"name": "r²SCAN+rVV10 by independent particles, moved to HSE06's gap, without excitons, local fields, phonons or spin–orbit coupling", "program": "dft", "known_error": "In our tests on 54 crystals with direct gaps over 1.2 eV, it missed the refractive index measured below the gap by 3% on average, while Abbe numbers were about a quarter too high, and absorption near the edge was often only half the measured."}, "notes": ["r²SCAN+rVV10 misplaces the f levels of La, so the transitions from or to them are unreliable.", "The onsets share the error of HSE06's gap. In our tests on 150 semiconductors to which it gave 1 to 4 eV, HSE06 missed the measured gap by 0.3 eV on average, and was up to about 1 eV too narrow in ionic ones.", "The remaining notes are on the crystal's structure and ground state.", "The gap in r²SCAN+rVV10 is typically 20 to 30% too narrow, by our tests."], "caution": "Some of these results are doubtful; see the notes after them.", "values": {"refractive_index_at_long_wavelengths": 2.3, "electronic_permittivity": 5.28, "refractive_index_at_589_nm": 2.51, "refractive_index_at_589_nm_by_polarisation": {"across c": 2.58, "along c": 2.35}, "birefringence_at_long_wavelengths": 0.151, "birefringence_at_589_nm": 0.232, "abbe_number": null, "onset_of_direct_absorption_at_1_per_μm_eV": 2.73, "onset_above_band_gap_eV": 0.31, "onset_of_direct_absorption_at_10_per_μm_eV": 2.98, "direct_absorption_at_589_nm_per_μm": 0, "efficiency_of_an_ideal_solar_cell_0.5_μm_thick_by_direct_absorption_percent": 8.7}, "structure": {"cell": {"a": 8.621, "c": 25.359}, "sites": [["Cs", "9d", 0.5, 0, 0.5], ["La", "9e", 0.5, 0, 0], ["Zr", "3a", 0, 0, 0], ["Se", "6c", 0, 0, 0.2685], ["Se", "18h", 0.1524, 0.8476, 0.0605]], "relaxed_in": "r²SCAN+rVV10", "starting_structure": "a calculated one from the Alexandria database"}, "ground_state": {"method": "r²SCAN+rVV10", "program": "dft", "energy_above_hull_meV_per_atom": 35, "magnetic_order": "none"}, "notes_on_the_results": {"notes": ["Every transition is moved up by 0.43 eV, which makes the least direct gap 2.41 eV, as in HSE06. That is also its band gap.", "The transition across r²SCAN+rVV10's least direct gap, at Γ, is weak: its Kane energy 2|p|²/m is 0.09 eV, as a mean over polarisations (0.13 across c and 0.00 along c). That is summed over the 2 transitions within about 0.03 eV of the lowest. The first transition at that point whose mean Kane energy is 1 eV or more lies 0.36 eV higher.", "Direct absorption that is under 1 per μm, but can still matter in a thick piece, begins at the least direct gap of 2.41 eV.", "Up to 9 eV, the mean ε₂, smoothed by 0.1 eV, has peaks of 5.2 at 3.2 eV, 5.1 at 4.1 eV and 7.6 at 7.0 eV.", "The mean index rises by 0.2541 from 656 to 486 nm, for an Abbe number of 5.9, which doesn't count, since the crystal absorbs at or near those wavelengths.", "Sunlight (AM1.5G) offers 7.3 mA/cm² above the band gap of 2.41 eV, of which a film 500 nm thick on a mirror, with no reflection at its front, absorbs 4.5. With only the radiative loss of a perfect absorber with that gap, a film's efficiency would be 8.7%.", "Spin–orbit coupling, which is left out, narrows the least direct gap by 0.15 eV, and may move the onsets by as much."]}, "run_times": {"this_property": ["HSE06 single point with band energies (15 atoms, 25 k-points, bands at 3 k-points): 23 s on 16 vCPUs (AMD EPYC).", "r²SCAN+rVV10 single point with independent-particle optics (15 atoms, 50 k-points, 233 bands, k·p interpolation between the k-points): 3.0 min on 4 vCPUs (Intel Xeon).", "r²SCAN+rVV10 single point with independent-particle optics (15 atoms, 50 k-points, 1 k-point for the optics, 72 empty bands): 83 s on 4 vCPUs (Intel Xeon).", "Together these used 24 vCPU-minutes."]}}